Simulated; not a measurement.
{"material": "amorphous Hf₆₅Zr₁₉Y₁₁Ti₅ oxide", "family": "amorphous high-κ oxides", "design": {"base": "Hf", "second": "Zr", "second_percent": 19, "third": "Y", "third_percent": 11, "fourth": "Ti", "fourth_percent": 5, "nitrogen": 0}, "nominal_atomic_percent": {"Hf": 22.07, "O": 66.04, "Ti": 1.7, "Y": 3.74, "Zr": 6.45}, "method": "The learned potential PET-MAD-S 1.6 cooled 6 melts of about 100 atoms (starting temperature 4200 to 4500 K) at 92 to 290 K/ps, with its pressure corrected to DFT's, to 45% of their starting temperature, and then to 300 K in a few ps. r²SCAN+rVV10 then relaxed each glass's atoms and volume at 0 K. Springs kept the hot anions from pairing. So fast a quench leaves more disorder than a real glass has, and the composition may really crystallise or unmix. VASP then calculated the cells in r²SCAN+rVV10 at one k-point, without spin. A cell counts as relaxed if no force is over 0.15 eV/Å. A learned potential proposes how the ions follow a strain or a field, and directions in which it slides are pinned. That can leave one cell's modulus a fifth too high. The moduli are Voigt's averages, an upper bound. Neighbours are counted within 1.32 times the cation's usual distance to its three nearest anions, and their means are over the cations. The mean bond length averages each kind of bond's median. The formation energy is from the elements' crystals and molecules, whose runs had their own cutoff and k-meshes, with no correction. The electrons' responses are plain r²SCAN's. The spectrum is of independent electrons on a finer mesh, with the empty bands raised by HSE06's shift. Tauc's line is fitted where α is 30,000 to 200,000 per cm, and no gap is given where it ends well below the cells' lowest transitions. The index is at 633 nm, from ε∞ in a finite field, with that spectrum's dispersion.", "check_against_measurements": {"summary": "Against measurements on dense films and bulk glasses of oxides and oxynitrides, this method's mean error, and its root-mean-square error in a change, were: density 1% low and 5% (45 cases); Young's modulus 18% low and 21% (29 cases); index 1% high and 3% (34 cases); dielectric constant κ 3% low and 37% (76 cases); Tauc gap 13% low and 23% (31 cases, and 1 with no value). Over amorphous materials of all sorts, they were 1% high and 2% for 50 bond lengths, and 1% high and 13% for 53 coordination numbers. No formation energy or thermal conductivity was compared.", "properties": {"density": {"bar": "met", "least_change_taken_as_resolved": "12%"}, "Young's modulus": {"bar": "missed, with an error in a change of 21% (23% among films), against a bar of 11% and 64% for predicting no change", "least_change_taken_as_resolved": "26%"}, "refractive index": {"bar": "missed, with an error in a change of 4.1% among films, against a bar of 3.5% and 19% for predicting no change", "least_change_taken_as_resolved": "7%"}, "dielectric constant κ": {"bar": "missed, with an error in a change of 37% (45% among films), against a bar of 15% and 90% for predicting no change", "least_change_taken_as_resolved": "57%"}, "Tauc gap": {"bar": "missed, with an error in a change of 23%, against a bar of 9% and 39% for predicting no change", "least_change_taken_as_resolved": "26%"}, "mean bond length": {"bar": "missed, with an error in a change of 2.7% among films, against a bar of 2% and 22% for predicting no change", "least_change_taken_as_resolved": "4%"}, "mean coordination number": {"bar": "missed, with an error in a change of 13% (15% among films), against a bar of 10% and 69% for predicting no change", "least_change_taken_as_resolved": "17%"}}}, "density_g_per_cm3": {"mean": 8.035, "standard_error": 0.088, "cells": 6}, "youngs_modulus_gpa": {"mean": 141.213, "standard_error": 7.009, "cells": 6}, "refractive_index": {"mean": 2.109, "standard_error": 0.015, "cells": 4}, "static_dielectric_constant": {"mean": 20.839, "standard_error": 1.644, "cells": 4}, "tauc_gap_ev": {"mean": 4.835, "standard_error": 0.019, "cells": 4}, "mean_coordination": {"mean": 6.498, "standard_error": 0.048, "cells": 6}, "mean_bond_length_angstrom": {"mean": 2.132, "standard_error": 0.002, "cells": 6}, "formation_energy_ev_per_atom": {"mean": -3.711, "standard_error": 0.009, "cells": 6}, "reuss_lower_bound_on_youngs_modulus_gpa": 125.215, "neighbours": {"Hf": {"O": {"number": 6.394, "median_distance_angstrom": 2.104}}, "O": {"Hf": {"number": 2.137, "median_distance_angstrom": 2.104}, "Ti": {"number": 0.144, "median_distance_angstrom": 1.946}, "Y": {"number": 0.395, "median_distance_angstrom": 2.326}, "Zr": {"number": 0.663, "median_distance_angstrom": 2.149}}, "Ti": {"O": {"number": 5.7, "median_distance_angstrom": 1.946}}, "Y": {"O": {"number": 7.091, "median_distance_angstrom": 2.326}}, "Zr": {"O": {"number": 6.718, "median_distance_angstrom": 2.149}}}, "spectrum": {"note": "Near and below the gap it includes the defect states that so fast a quench leaves.", "photon_energy_ev": [3.8, 4.3, 4.8, 5.3, 5.8, 6.3, 6.8, 7.3, 7.8], "epsilon_2": [0.0, 0.0, 0.07, 0.229, 0.568, 1.319, 2.552, 3.961, 4.921]}, "notes_on_the_results": {"remarks": ["1 of the 6 melts showed Bragg peaks at first, and ended amorphous only when cooled again, faster.", "HSE06's highest filled and lowest empty levels at Γ, which may be a defect's, lie 4.64, 4.59, 4.81, 4.43 eV apart in the cells. It puts the six levels on each side of the gap 1.22 eV further apart, on average, than r²SCAN does.", "Tauc's line is fitted to the cells' mean r²SCAN spectrum of independent electrons, raised by that much, where α is 30,000 to 200,000 cm⁻¹. α first reaches 10,000 cm⁻¹ at 4.95 eV and 100,000 cm⁻¹ at 6.05 eV.", "The cells' own indices are 2.070, 2.103, 2.139, 2.124, and those cells' mean density is 7.981 g/cm³."]}, "run_times": ["melt and quench on the learned potential PET-MAD-S 1.6 (with VASP's single points, to correct its pressure), 6 runs (98 to 100 atoms): 4,722 to 13,597 s each on 4 vCPUs (AMD EPYC, Intel Xeon).", "r²SCAN+rVV10 relaxation in VASP, 6 runs (98 to 100 atoms): 352 to 1,405 s each on 16 vCPUs (AMD EPYC).", "r²SCAN response to a field in VASP, 4 runs (100 atoms): 974 to 2,596 s each on 16 vCPUs (AMD EPYC, Intel Xeon).", "r²SCAN+rVV10 force constants in VASP, 4 runs (100 atoms): 719 to 922 s each on 16 vCPUs (Intel Xeon).", "r²SCAN+rVV10 elastic constants in VASP, 6 runs (98 to 100 atoms): 1,121 to 2,693 s each on 16 vCPUs (AMD EPYC, Intel Xeon).", "HSE06 levels in VASP, 4 runs (100 atoms): 194 to 354 s each on 16 vCPUs (AMD EPYC, Intel Xeon).", "r²SCAN optical spectrum in VASP, 4 runs (100 atoms): 554 to 1,175 s each on 16 vCPUs (AMD EPYC, Intel Xeon)."]}